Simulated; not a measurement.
{"formula": "MgNiCu14", "space_group": "Amm2", "property": "orbital make-up of the electronic states", "method": {"name": "r²SCAN, with Löwdin's projections of the states", "program": "our DFT code", "known_error": "In our tests on 61 crystals, our DFT code and VASP agreed within 0.05 eV on a centre and 1 point on a share nine times in ten, but another choice of orbitals often changes a share by 10 to 60% of itself, and typically moves a centre by 0.1 eV, or by 0.3 for an early metal's d and 0.7 for a metal's p."}, "notes": ["Our DFT code projects the states on free atoms' orbitals, made orthogonal by Löwdin's method, and our own script averages over energy, so counts and shares are approximate.", "A shell's centre is the mean energy of the middle 80% of its filled states, over all its element's atoms, and its marks are the means around their 10% and 90% points. Its count includes its share of the bonds, so a formally empty shell has one too.", "Energies are from the Fermi level, and states are counted down to −12 eV. A shell may have gaps between its marks, so its centre is a mean and needn't be a level. Weight in a distant band can pull a mark far out, and the centre too.", "Densities of states are of both spins, and are converged to about 5%, except beside narrow peaks and in dips. Those at the Fermi level are averaged over about 0.1 eV, so beside a steep edge they take in its tail."], "caution": "Some of these results are doubtful; see the notes after them.", "structure": {"cell": {"a": 8.347, "b": 5.07, "c": 8.829}, "sites": [["Mg", "2a", 0, 0, 0], ["Ni", "2a", 0, 0, 0.4982], ["Cu", "2b", 0.5, 0, 0.3315], ["Cu", "2b", 0.5, 0, 0.8306], ["Cu", "4c", 0.2456, 0, 0.6648], ["Cu", "4c", 0.2548, 0, 0.1678], ["Cu", "4d", 0, 0.2475, 0.2509], ["Cu", "4e", 0.5, 0.249, 0.5822], ["Cu", "8f", 0.2544, 0.2465, 0.4152]], "relaxed_in": "r²SCAN", "starting_structure": "a calculated one from the Alexandria database"}, "values": {"filled_shells": {"Ni 3d": {"electrons_per_atom": 9.0, "centre_eV": -1.49, "lower_mark_eV": -3.5, "upper_mark_eV": -0.7}, "Cu 3d": {"electrons_per_atom": 9.8, "centre_eV": -3.02, "lower_mark_eV": -4.5, "upper_mark_eV": -1.7}}, "states_at_the_fermi_level_per_eV_per_atom": 0.28, "mean_states_per_eV_per_atom_in_ranges_from_the_fermi_level": {"−1.5 to 0 eV": 0.67, "−0.3 to 0 eV": 0.33, "0 to 0.3 eV": 0.27, "0 to 1.5 eV": 0.27}, "shares_at_the_fermi_level_percent": {"Cu 3d": 28, "Ni 3d": 11, "the rest": 61}, "states_at_the_fermi_level_per_eV_per_atom_of_its_element": {"Ni 3d": 0.51, "Cu 3d": 0.09}}, "ground_state": {"method": "r²SCAN", "program": "our DFT code", "energy_above_hull_meV_per_atom": 33, "magnetic_order": "none"}, "notes_on_the_results": {"notes": ["Within 1.5 eV of the Fermi level the density of states, per eV and atom and averaged over about 0.1 eV, is highest (1.12) at −1.25 eV. Within 1.5 eV of the Fermi level it is lowest (0.23) at +1.10 eV.", "The rest of the states lies in shells that aren't named, such as most elements' outer s, or in no orbital, as between the atoms. At the Fermi level it is so large that the named shells are a poor description. Most metals' empty p shells aren't projected on, so their neighbours' counts and shares take in part of that weight."]}, "run_times": {"this_property": ["Our DFT code, r²SCAN single point with density of states (16 atoms, 320 k-points, 1,800-point k-mesh for the density of states): 3.3 min on 16 vCPUs (Intel Xeon)."]}}